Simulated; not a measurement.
{"formula": "Y2CoNiGe4", "space_group": "Amm2", "property": "orbital make-up of the electronic states", "method": {"name": "r²SCAN, with Löwdin's projections of the states", "program": "our DFT code", "known_error": "In our tests on 61 crystals, our DFT code and VASP agreed within 0.05 eV on a centre and 1 point on a share nine times in ten, but another choice of orbitals often changes a share by 10 to 60% of itself, and typically moves a centre by 0.1 eV, or by 0.3 for an early metal's d and 0.7 for a metal's p."}, "notes": ["Our DFT code projects the states on free atoms' orbitals, made orthogonal by Löwdin's method, and our own script averages over energy, so counts and shares are approximate.", "A shell's centre is the mean energy of the middle 80% of its filled states, over all its element's atoms, and its marks are the means around their 10% and 90% points. Its count includes its share of the bonds, so a formally empty shell has one too.", "Energies are from the Fermi level, and states are counted down to −12 eV, or −17 for Y 4d, Ge 4s and Ge 4p. A shell may have gaps between its marks, so its centre is a mean and needn't be a level. Weight in a distant band can pull a mark far out, and the centre too.", "Densities of states are of both spins, and are converged to about 5%, except beside narrow peaks and in dips. Those at the Fermi level are averaged over about 0.1 eV, so beside a steep edge they take in its tail.", "The rest of the states lies in shells that aren't named, such as most elements' outer s, or in no orbital, as between the atoms. Most metals' empty p shells aren't projected on, so their neighbours' counts and shares take in part of that weight.", "The d shell of Y is wide enough to take in part of the neighbours' states, so its weight in the filled states and at the Fermi level can be too high.", "The remaining notes are on the crystal's structure and ground state.", "r²SCAN puts the magnetic metals Cr, Fe and Co too low in energy beside many of their compounds, so one that has been made can seem unstable, most of all where that element is among its competing phases."], "values": {"filled_shells": {"Y 4d": {"electrons_per_atom": 2.2, "centre_eV": -2.8, "lower_mark_eV": -8.7, "upper_mark_eV": -0.4}, "Co 3d": {"electrons_per_atom": 8.0, "centre_eV": -1.68, "lower_mark_eV": -3.6, "upper_mark_eV": -0.6}, "Ni 3d": {"electrons_per_atom": 8.9, "centre_eV": -2.43, "lower_mark_eV": -3.9, "upper_mark_eV": -1.3}, "Ge 4s": {"electrons_per_atom": 1.4, "centre_eV": -9.24, "lower_mark_eV": -11.5, "upper_mark_eV": -4.6}, "Ge 4p": {"electrons_per_atom": 2.9, "centre_eV": -3.58, "lower_mark_eV": -7.5, "upper_mark_eV": -1.1}}, "states_at_the_fermi_level_per_eV_per_atom": 0.44, "mean_states_per_eV_per_atom_in_ranges_from_the_fermi_level": {"−1.5 to 0 eV": 0.69, "−0.3 to 0 eV": 0.43, "0 to 0.3 eV": 0.42, "0 to 1.5 eV": 0.33}, "shares_at_the_fermi_level_percent": {"Y 4d": 29, "Ge 4p": 28, "Co 3d": 20, "Ni 3d": 12, "Ge 4s": 6, "the rest": 6}, "states_at_the_fermi_level_per_eV_per_atom_of_its_element": {"Y 4d": 0.51, "Co 3d": 0.72, "Ni 3d": 0.41, "Ge 4s": 0.052, "Ge 4p": 0.24}}, "structure": {"cell": {"a": 4.147, "b": 4.121, "c": 16.431}, "sites": [["Y", "2a", 0, 0, 0], ["Y", "2b", 0.5, 0, 0.2178], ["Co", "2a", 0, 0, 0.7916], ["Ni", "2b", 0.5, 0, 0.43], ["Ge", "2a", 0, 0, 0.3594], ["Ge", "2a", 0, 0, 0.6545], ["Ge", "2b", 0.5, 0, 0.568], ["Ge", "2b", 0.5, 0, 0.8574]], "relaxed_in": "r²SCAN", "starting_structure": "a calculated one from the Open Quantum Materials Database"}, "ground_state": {"method": "r²SCAN", "program": "our DFT code", "energy_above_hull_meV_per_atom": 1, "magnetic_order": "none"}, "notes_on_the_results": {"notes": ["Within 1.5 eV of the Fermi level the density of states, per eV and atom and averaged over about 0.1 eV, is highest (1.03) at −0.90 eV. Within 1.5 eV of the Fermi level it is lowest (0.25) at +1.15 eV."]}, "run_times": {"this_property": ["Our DFT code, r²SCAN single point with density of states (8 atoms, 9×9×9 k-mesh, 4,624-point k-mesh for the density of states): 70 s on 16 vCPUs (AMD EPYC)."]}}